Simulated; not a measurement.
{"formula": "Pt2Ag3Au3", "space_group": "Immm", "property": "band gap", "method": {"name": "HSE06, without phonons or spin–orbit coupling", "program": "dft", "known_error": "In our tests HSE06 closed several narrow gaps, of up to 0.3 eV, and an optical one of 0.75 eV. A zero can also be false where the real crystal has a lower symmetry."}, "structure": {"cell": {"a": 4.019, "b": 4.091, "c": 16.29}, "sites": [["Pt", "4i", 0, 0, 0.2506], ["Ag", "2a", 0, 0, 0], ["Ag", "4j", 0.5, 0, 0.1278], ["Au", "2c", 0.5, 0.5, 0], ["Au", "4j", 0.5, 0, 0.3725]], "relaxed_in": "r²SCAN", "starting_structure": "a calculated one from the Alexandria database"}, "values": {"band_gap_eV": 0.0, "band_gap_with_spin_orbit_eV": null}, "ground_state": {"method": "r²SCAN", "program": "dft", "energy_above_hull_meV_per_atom": 35, "band_gap_eV": 0.0, "band_gap_with_spin_orbit_eV": 0.0, "magnetic_order": "none"}, "notes_on_the_results": {"notes": ["HSE06 with spin–orbit coupling wasn't run, since so plain a metal would have no gap with it either."]}, "run_times": {"this_property": ["HSE06 single point with band energies (8 atoms, 147 k-points, bands at 13 k-points): 40 s on 16 vCPUs (AMD EPYC)."]}}